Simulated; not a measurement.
{"formula": "ZnO", "space_group": "P6_3mc", "property": "point defect", "of": {"defect": "V on Zn's site"}, "method": {"name": "HSE06 supercell at one k-point, with the atoms relaxed from where r²SCAN left them after a search in PBEsol, and corrected for its size, with r²SCAN's changes of energy in a larger supercell of 140 atoms", "program": "VASP 6.6.1, with our DFT code for the band gap and the permittivities, and pydefect 0.10.1 for the correction", "known_error": "Twelve levels of V to Ni in five semiconductors, none an oxide or halide, lay 0.2 eV too near the valence band on average and up to 0.75; those tests had no larger supercell and no relaxation in the hybrid."}, "notes": ["Charges from +3 to +1 were calculated, in a supercell of 72 atoms whose images lie 9.7 Å apart. There, at one mean-value k-point, away from Γ, VASP relaxed 15 defect structures with PBEsol, and then, with r²SCAN, the best at each charge that the defect held. A relaxation stops, often at its first step in the second functional, once it is predicted to gain under 4 meV more in the first or 8 meV in the second, and that gain is counted. One that runs out of steps may have up to 50 meV left. The size correction (after Kumagai and Oba) uses a static permittivity of 8.8 to 9.7 by axis.", "Only the nearest neighbours are listed, so longer bonds may be left out.", "The remaining notes are on the crystal's structure and ground state.", "The gap of an oxide of Zn, Cd, In or tetravalent Sn in r²SCAN is often half the real one."], "caution": "Some of these results are doubtful; see the notes after them.", "structure": {"cell": {"a": 3.235, "c": 5.212}, "sites": [["Zn", "2b", "1/3", "2/3", 0], ["O", "2b", "1/3", "2/3", 0.3795]], "relaxed_in": "r²SCAN", "starting_structure": "a measured one from the Crystallography Open Database"}, "values": {"host_band_gap_eV": 2.53, "stable_charges": [3, 2, 1, 0], "further_charges_may_be_stable": true, "transition_levels": [{"charges": "+3/+2", "above_valence_band_eV": 0.46, "below_conduction_band_eV": 2.07}, {"charges": "+2/+1", "above_valence_band_eV": 1.34, "below_conduction_band_eV": 1.18}, {"charges": "+1/0", "above_valence_band_eV": null, "below_conduction_band_eV": null}], "capture_of_a_carrier": {"charge_before": 1, "captures": "hole", "zero_phonon_line_eV": 1.34, "relaxation_energy_eV": 1.0, "mean_phonon_energy_meV": 74, "huang_rhys_factor": 13.5, "classical_barrier_to_nonradiative_capture_eV": 0.03, "emission_peak_if_radiative_eV": null, "emission_width_at_300_K_eV": null}}, "ground_state": {"method": "r²SCAN", "program": "our DFT code", "energy_above_hull_meV_per_atom": 0, "magnetic_order": "none"}, "notes_on_the_results": {"notes": ["VASP then relaxed the perfect cell and three of the defect's structures in HSE06, on the same lattice. The perfect cell's atoms hardly moved. The valence-band top is the perfect cell's highest level, moved by r²SCAN's step from its k-point to the true top, and the gap of 2.5 eV is HSE06's by our DFT code.", "With r²SCAN, VASP also relaxed the states that are stable or nearly so in a larger supercell, of 140 atoms whose images lie 12.4 Å apart, and corrected them likewise. That changed their energies by −0.13 eV at +3, −0.03 eV at +2 and 0.00 eV at +1. HSE06 wasn't run in that cell, and its energies at those charges are given the same changes.", "As the Fermi level rises through the gap, the defect's charge goes from +3 to +2, then +1, then 0. (+3/+2) lies 0.46 eV above the valence-band top and 2.07 eV below the conduction-band bottom. (+2/+1) lies 1.34 eV above the valence-band top and 1.18 eV below the conduction-band bottom. (+1/0) isn't settled: at a charge of 0, a further electron may well be held like the one before it, but this method can't show by how much. It isn't known whether the defect can turn negative.", "Counting from the valence-band top, the study from r²SCAN's energies, in the same gap, has (+3/+2) at 1.02 eV; (+2/+1) at 1.61 eV; (+1/0) not settled.", "At a charge of +3, it has 4 O at 1.73 Å, where Zn had 4 O at 1.97 Å. At a charge of +2, with one unpaired electron and 97% of the atoms' spin on one V, it has 4 O at 1.81 Å, where Zn had 4 O at 1.97 Å. At a charge of +1, with two unpaired electrons and 97% of the atoms' spin on one V, it has 4 O at 1.90 Å, where Zn had 4 O at 1.97 Å.", "The defect's own relaxation in HSE06 gained 0.03 eV at +3, 0.03 eV at +2 and 0.01 eV at +1.", "At a charge of +1 the defect can capture a hole from the valence-band top, which frees 1.34 eV. The atoms then move, by 1.4 amu^½ Å in mass-weighted distance, and give 1.00 eV to phonons, so the emission peaks at 0.34 eV. Of that relaxation, 0.29 eV is the correction for the cell's size, mostly for the ions' polarisation beyond it. The motion and its forces are only those within the cell. By the forces that set off that motion, the phonons' mean energy is 74 meV, and so the Huang–Rhys factor is 14. That makes the band 0.64 eV wide at half its height in the cold, and 0.68 eV at 300 K. The two states' parabolas cross 0.03 eV up, which is the classical barrier to capture without light. Any error in HSE06's gap passes into these energies. Stiff modes rule the phonons' mean energy, so the Huang–Rhys factor is a lower bound. This isn't the light of a transition within V's own d or f shells, which wasn't calculated. By these energies so much of what the capture frees goes to phonons that it would hardly give light, so its peak and width are only for information. In our one test, HSE06 put the emission of C in GaN 0.6 eV too low.", "At a charge of +1 at least one starting structure didn't settle, or rearranged the whole cell, and is left out. Where V has a partly filled d or f shell, its levels are less sure, since its starting structures and spins are r²SCAN's, and a hybrid too can misplace such a shell.", "HSE06 often makes so wide a gap too narrow, by a few tenths of an eV or, in the widest, by over 2 eV, so levels may lie further from one edge or both than is given, and one just inside the true gap may be missed."]}, "run_times": {"this_property": ["Our DFT code, r²SCAN single point (4 atoms, 245 k-points): 4 s on 4 vCPUs (Intel Xeon Platinum 8488C).", "Our DFT code, HSE06 single point with band energies (4 atoms, 405 k-points, bands at 1 k-point): 16 s on 16 vCPUs (AMD EPYC).", "Our DFT code, r²SCAN single point with band energies (4 atoms, 486 k-points, bands at 4 k-points): 6 s on 4 vCPUs (Intel Xeon Platinum 8488C).", "Our DFT code, r²SCAN DFPT Γ-point phonons, permittivity and Born charges with their ground state (4 atoms, 600 k-points, 600-point k-mesh for the density and further k-points of its own for the field's response): 44 s on 4 vCPUs (Intel Xeon).", "pydefect, finite-size charge corrections, 23 runs: 2 to 3 s each on 4 vCPUs, summing to 56 s.", "Its runs, timed or not, include those on the perfect crystal, and the semilocal search for the defect's structures."]}}